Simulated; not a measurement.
{"formula": "LuRh2", "space_group": "Fd-3m", "property": "orbital make-up of the electronic states", "method": {"name": "r²SCAN, with Löwdin's projections of the states", "program": "our DFT code", "known_error": "In our tests on 61 crystals, our DFT code and VASP agreed within 0.05 eV on a centre and 1 point on a share nine times in ten, but another choice of orbitals often changes a share by 10 to 60% of itself, and typically moves a centre by 0.1 eV, or by 0.3 for an early metal's d and 0.7 for a metal's p."}, "notes": ["Our DFT code projects the states on free atoms' orbitals, made orthogonal by Löwdin's method, and our own script averages over energy, so counts and shares are approximate.", "A shell's centre is the mean energy of the middle 80% of its filled states, over all its element's atoms, and its marks are the means around their 10% and 90% points. Its count includes its share of the bonds, so a formally empty shell has one too.", "Energies are from the Fermi level, and states are counted down to −12 eV, or −17 for Lu 5d. A shell may have gaps between its marks, so its centre is a mean and needn't be a level. Weight in a distant band can pull a mark far out, and the centre too.", "Densities of states are of both spins, and are converged to about 5%, except beside narrow peaks and in dips. Those at the Fermi level are averaged over about 0.1 eV, so beside a steep edge they take in its tail.", "The rest of the states lies in shells that aren't named, such as most elements' outer s, or in no orbital, as between the atoms. Most metals' empty p shells aren't projected on, so their neighbours' counts and shares take in part of that weight.", "The d shell of Lu is wide enough to take in part of the neighbours' states, so its weight in the filled states and at the Fermi level can be too high.", "r²SCAN puts Lu's filled 4f levels too high, so their centre is too shallow.", "These states are calculated without spin–orbit coupling, which would split Lu 4f."], "structure": {"origin_choice": 2, "cell": {"a": 7.415}, "sites": [["Lu", "8a", 0.125, 0.125, 0.125], ["Rh", "16d", 0.5, 0.5, 0.5]], "relaxed_in": "r²SCAN", "starting_structure": "a measured one from the Crystallography Open Database"}, "values": {"filled_shells": {"Lu 5d": {"electrons_per_atom": 2.0, "centre_eV": -2.76, "lower_mark_eV": -4.7, "upper_mark_eV": -0.8}, "Lu 4f": {"electrons_per_atom": 14.0, "centre_eV": -4.87, "lower_mark_eV": -5.0, "upper_mark_eV": -4.8}, "Rh 4d": {"electrons_per_atom": 8.3, "centre_eV": -2.73, "lower_mark_eV": -4.7, "upper_mark_eV": -0.7}}, "states_at_the_fermi_level_per_eV_per_atom": 0.51, "mean_states_per_eV_per_atom_in_ranges_from_the_fermi_level": {"−1.5 to 0 eV": 1.13, "−0.3 to 0 eV": 0.59, "0 to 0.3 eV": 0.54, "0 to 1.5 eV": 0.64}, "shares_at_the_fermi_level_percent": {"Rh 4d": 68, "Lu 5d": 23, "the rest": 8}, "states_at_the_fermi_level_per_eV_per_atom_of_its_element": {"Lu 5d": 0.35, "Lu 4f": 0.001, "Rh 4d": 0.52}}, "ground_state": {"method": "r²SCAN", "program": "our DFT code", "energy_above_hull_meV_per_atom": 0, "magnetic_order": "none"}, "notes_on_the_results": {"notes": ["Within 1.5 eV of the Fermi level the density of states, per eV and atom and averaged over about 0.1 eV, is highest (1.89) at −1.05 eV. Within 1.5 eV of the Fermi level it is lowest (0.34) at the upper end of that range."]}, "run_times": {"this_property": ["Our DFT code, r²SCAN single point with density of states (6 atoms, 8×8×8 k-mesh, 15×15×15 k-mesh for the density of states): 17 s on 4 vCPUs (AMD EPYC)."]}}